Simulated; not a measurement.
{"formula": "Ni14ZnAl", "space_group": "Amm2", "property": "electric field gradients and quadrupole couplings", "method": {"name": "r²SCAN", "program": "our DFT code", "known_error": "In our tests on 74 crystals, none a known magnet or with a U, 83 quadrupole couplings lay typically 10% from the measured ones, but small ones can be far off, and in four salts with nearly degenerate d orbitals Fe's Mössbauer splittings were mostly 1.6 to 3 times too large."}, "notes": ["The gradients are for atoms at rest. Vzz is the tensor's principal value of largest size. A coupling is the size of eQVzz/h, for the isotope's tabulated quadrupole moment Q (Stone, IAEA, INDC(NDS)-0833, 2021). A site's number counts its element's sites in the structure's order.", "The gradients are those of the magnetic state, whose order, uneven filling of the orbitals or slight distortion can give a site a gradient or an asymmetry that the structure's symmetry forbids. Where it makes a site's atoms differ, the largest is given. An NQR line leaves out the hyperfine field of that order, which would split it.", "The remaining notes are on the crystal's structure and ground state.", "r²SCAN can give a metal moments that are too large, or that the real one lacks, and can choose the wrong order."], "caution": "Some of these results are doubtful; see the notes after them.", "structure": {"cell": {"a": 8.103, "b": 4.999, "c": 8.519}, "sites": [["Ni", "2a", 0, 0, 0.0001], ["Ni", "2a", 0, 0, 0.5], ["Ni", "4c", 0.2477, 0, 0.1675], ["Ni", "4c", 0.2486, 0, 0.6679], ["Ni", "4d", 0, 0.2499, 0.7493], ["Ni", "4e", 0.5, 0.2496, 0.087], ["Ni", "8f", 0.2475, 0.2492, 0.9184], ["Zn", "2b", 0.5, 0, 0.3383], ["Al", "2b", 0.5, 0, 0.8381]], "relaxed_in": "r²SCAN", "starting_structure": "a calculated one from the Alexandria database"}, "values": {"sites": {"Ni1": {"Vzz_1e21_V_per_m2": 1.32, "asymmetry": 0.66, "isotope": "61Ni", "quadrupole_coupling_size_MHz": 5.18, "highest_NQR_line_MHz": 2.78}, "Ni2": {"Vzz_1e21_V_per_m2": 1.93, "asymmetry": 0.44, "isotope": "61Ni", "quadrupole_coupling_size_MHz": 7.55, "highest_NQR_line_MHz": 3.9}, "Ni3": {"Vzz_1e21_V_per_m2": -1.16, "asymmetry": 0.36, "isotope": "61Ni", "quadrupole_coupling_size_MHz": 4.53, "highest_NQR_line_MHz": 2.31}, "Ni4": {"Vzz_1e21_V_per_m2": -0.9, "asymmetry": 0.36, "isotope": "61Ni", "quadrupole_coupling_size_MHz": 3.53, "highest_NQR_line_MHz": 1.81}, "Ni5": {"Vzz_1e21_V_per_m2": -0.93, "asymmetry": 0.83, "isotope": "61Ni", "quadrupole_coupling_size_MHz": 3.66, "highest_NQR_line_MHz": 2.03}, "Ni6": {"Vzz_1e21_V_per_m2": -0.87, "asymmetry": 0.35, "isotope": "61Ni", "quadrupole_coupling_size_MHz": 3.41, "highest_NQR_line_MHz": 1.74}, "Ni7": {"Vzz_1e21_V_per_m2": -1.31, "asymmetry": 0.51, "isotope": "61Ni", "quadrupole_coupling_size_MHz": 5.13, "highest_NQR_line_MHz": 2.67}, "Zn": {"Vzz_1e21_V_per_m2": 2.19, "asymmetry": 0.41, "isotope": "67Zn", "quadrupole_coupling_size_MHz": 6.47, "highest_NQR_line_MHz": 1.88}, "Al": {"Vzz_1e21_V_per_m2": 0.97, "asymmetry": 0.18, "Vzz_axis": "along b (towards a neighbouring Zn)", "isotope": "27Al", "quadrupole_coupling_size_MHz": 3.43, "highest_NQR_line_MHz": 1.02}}}, "ground_state": {"method": "r²SCAN", "program": "our DFT code", "energy_above_hull_meV_per_atom": 54, "magnetic_order": "ferromagnetic"}, "notes_on_the_results": {"notes": ["By Löwdin's projections, Al's p orbital along the axis of Vzz holds 0.96 electrons, and the two across it 0.96 each on average. These counts move charge from anions to cations, so they compare only between sites with like neighbours, and to about 0.03 electron. In our tests an imbalance of under 0.2 electron followed the gradient poorly.", "The gradient at Ni1, Ni2, Ni3, Ni4, Ni5, Ni6 and Ni7 is less sure than the known error says. In our repeats of gradients over 0.3 × 10²¹ V/m² that passed our other checks, our DFT code's and VASP's sizes differed by over a quarter at 17 of 48 sites of Ni and 12 of 44 of Ir, against 4% of all others.", "At Ni1, Ni2, Ni3, Ni4, Ni5, Ni6, Ni7 and Zn, a coarser mesh of k-points may change the gradient by up to a quarter, or by 0.04 × 10²¹ V/m² where it is small.", "Where the asymmetry is near 1, Vzz's sign and axis say little."]}, "run_times": {"this_property": ["Our DFT code, r²SCAN single point with electric field gradients, 2 runs (16 atoms, spin-polarised): 2.8 min (480 k-points) and 4.1 min (1,080 k-points) on 16 vCPUs (Intel Xeon).", "Our DFT code, r²SCAN single point (16 atoms, 1,296 k-points, spin-polarised): 10 min on 16 vCPUs (Intel Xeon).", "Together these used 4.5 vCPU-hours."]}}